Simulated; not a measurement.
{"formula": "Sr2Ir3InSn4", "space_group": "P-4m2", "property": "band gap", "method": {"name": "HSE06, without phonons or spin–orbit coupling", "program": "dft", "known_error": "In our tests HSE06 closed several narrow gaps, of up to 0.3 eV, and an optical one of 0.75 eV. A zero can also be false where the real crystal has a lower symmetry."}, "structure": {"cell": {"a": 4.542, "c": 11.366}, "sites": [["Sr", "2g", 0, 0.5, 0.258], ["Ir", "1a", 0, 0, 0], ["Ir", "2g", 0, 0.5, 0.6229], ["In", "1b", 0.5, 0.5, 0], ["Sn", "1c", 0.5, 0.5, 0.5], ["Sn", "1d", 0, 0, 0.5], ["Sn", "2g", 0, 0.5, 0.8536]], "relaxed_in": "r²SCAN", "starting_structure": "a calculated one from the Alexandria database"}, "values": {"band_gap_eV": 0.0, "band_gap_with_spin_orbit_eV": null}, "ground_state": {"method": "r²SCAN", "program": "dft", "energy_above_hull_meV_per_atom": 95, "band_gap_eV": 0.0, "band_gap_with_spin_orbit_eV": 0.0, "magnetic_order": "none"}, "notes_on_the_results": {"notes": ["HSE06 with spin–orbit coupling wasn't run, since so plain a metal would have no gap with it either."]}, "run_times": {"this_property": ["HSE06 single point with band energies (10 atoms, 72 k-points, bands at 7 k-points): 29 s on 16 vCPUs (AMD EPYC)."]}}